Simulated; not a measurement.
{"step": "Ru(dmbd)(CO)2* → Ru(CO)2* + dmbd*", "abbreviations": {"dmbd": "2,3-dimethylbutadiene, C6H10"}, "face": "Ru(0001)", "about": "Part of a network of reactions for the thermal atomic layer deposition of Ru on itself. The slab was cut from the crystal at rev-vdW-DF2's lattice (a = 2.711, c = 4.276 Å), and is 6.4 Å thick, with its lowest 50% of atoms held. In rev-vdW-DF2's tests of this slab with Cl, CO and an adatom, a finer k-mesh than the energies' moved an energy of adsorption by up to 0.01 eV (0.5%), a wider cell (where the site was the same) by 0.01 eV (0.6%), and more held layers by 0.07 eV (3.3%), where the percentages are of those energies' mean size.", "method": "Plane-wave PAW DFT in our DFT code. rev-vdW-DF2 made the structures and vibrations, from starts that learned potentials proposed, and r²SCAN+rVV10, optB88-vdW and RPBE are single points on those structures. optB88-vdW is close kin to rev-vdW-DF2, so their agreement shows little, and RPBE has no dispersion, so it binds large fragments too weakly. A star marks what is adsorbed. Each fragment is alone in its cell on a clean face, where a film that grows is crowded and rough. Energies are electronic, with no zero-point energy unless they say so. The slab is Ru100, with its lowest 50 atoms held, in a cell of 1.59 nm² by 25 Å, with a dipole correction. Its k-mesh is 2×2 shifted for structures and 3×3 shifted for energies, which are extrapolated from a Gaussian smearing of 0.2 eV. Each energy had a search for lower electronic states. rev-vdW-DF2's also tested for a magnet, and the other methods have spin only where it found one. Wavenumbers are with the slab held still, so by the reduced mass the stretch of a bond to one of its atoms is too low, by up to about half where that atom is much the lighter. Reactants and products are each at their lowest found, and apart, from runs that aren't among those timed here. Atoms count as bonded within 1.22 times the sum of their covalent radii plus 0.1 Å, and hollows of different stacking aren't told apart.", "search": "The learned potential PET-MAD began 32 scans, and refined the lowest. Another learned potential climbed from 32 copies of the lowest tops. DFT tried 1 of the lowest paths, and a lower one may exist. Moves between sites and conformers are taken to be faster than the step. One calculator jumped between all these structures, which is the likely cause of any warning on its trajectory's energy.", "known_errors": ["Against 15 barriers of small molecules on Ru, Rh, Ir and NiAl, derived from measurements (three are those of functionals that match molecular beams, one of them RPBE), the mean absolute error was 0.41 eV (46% of the mean size) in rev-vdW-DF2, 0.50 (55%) in r²SCAN+rVV10, 0.35 (39%) in optB88-vdW and 0.16 (18%) in RPBE. On average rev-vdW-DF2 put the 7 from the gas 0.56 eV (77%) too low, the 5 splittings on the surface 0.29 eV (31%) too low and the 3 recombinations 0.28 eV (22%) too high. In rev-vdW-DF2, 29 differences between them of over 0.2 eV (0.87 on average) were 58% off, and 86% had the right sign. So rev-vdW-DF2 missed our pass mark (0.2 eV and 25%, with differences under 50% off and 85% right in sign). RPBE met it. Trends between faces are barely tested. No measured case had a halogen, a precursor or a large ligand, or was on Mo or a silicide.", "In all 26 whole reactions that were checked against tabulated enthalpies (of metal halides, carbonyls and RuO₄), all four methods put the way from the gaseous precursor to the film too far uphill, by a mean 1.6 to 1.9 eV a molecule (47% to 57% of the mean size). Their spread doesn't show this error, and how it's shared among the steps is unknown.", "A random 162 steps were searched again on PET-MAD alone, about three times as hard and from another seed. In rev-vdW-DF2 its top was over 0.1 eV lower (about 14% of a typical barrier) in 24, and that much higher in 11. Only 10 of the lower ones were converged saddles that lead to the products, and those were at most 0.5 eV lower.", "As a test of the program alone, VASP made r²SCAN+rVV10 single points on the same structures for 1099 steps of smaller fragments without spin. Its barriers differed from our DFT code's by a mean 0.004 eV (0.6% of their mean size), and by at most 0.03."], "outcome": "On the lowest proposed path DFT couldn't converge this step's saddle, so the barrier is only an estimate, which may be too high or too low. The top is no stationary point: DFT relaxed it with its reacting coordinates held where PET-MAD's path was highest, and with springs on any other bond within the adsorbate that was about to part. Its distances from the slab were held too, as a first relaxation slid away from that point or was otherwise unsound. ", "reaction_energy_eV": {"rev-vdW-DF2": -0.22, "r²SCAN+rVV10": -0.37, "optB88-vdW": -0.01, "RPBE": 0.4, "range": "0.77 eV, 308% of their mean size (0.36 eV without RPBE)", "signs": "differ, but only by RPBE's"}, "in_rev-vdW-DF2": {"apart": {"Ru(dmbd)(CO)2*": "Ru to 3 Ru; C to 3 Ru (×2); O to 1 Ru (×2)", "Ru(CO)2*": "Ru to 3 Ru; C to 2 Ru; O to 1 Ru; C to 3 Ru", "dmbd*": "C to 2 Ru; H to 1 Ru (×2); C to 1 Ru (×2); C to 3 Ru"}, "at_the_top": {"bonds_to_the_slab_Å": {"Ru1–Ru(s)": [2.45, 2.64, 2.68], "C2–Ru(s)": [2.19], "C11–Ru(s)": [2.24], "C18–Ru(s)": [1.98], "C20–Ru(s)": [2.01]}, "own_bonds_Å": {"C2–C5": 1.46, "C5–C6": 1.5, "C5–C10": 1.4, "C10–C11": 1.48, "C10–C14": 1.52, "Ru1–C18": 2.02, "C18–O19": 1.19, "Ru1–C20": 2.01, "C20–O21": 1.19}, "bader_charge_e": -0.77, "bader_charges_e": {"Ru1": 0.38, "C2": -0.19, "C5": -0.01, "C6": 0.01, "C10": -0.07, "C11": -0.19, "C14": 0.01, "C18": 0.7, "O19": -1.1, "C20": 0.69, "O21": -1.1}, "work_function_eV": {"clean": 5.29, "with_it": 4.82}, "d_band_centre_of_the_bonded_atoms_when_clean_eV": -1.46, "largest_move_of_a_slab_atom_Å": 0.14, "wavenumbers_cm-1": "89i 67i 40 49 72 77 83 100 118 160 171 188 197 216 243 302 323 364 370 388 398 410 415 430 447 451 484 553 593 636 699 890 908 962 972 987 1000 1018 1049 1144 1163 1245 1349 1360 1372 1392 1397 1404 1420 1429 1467 1741 1756 2673 2865 2883 2899 2925 2945 2950 2974 2977 3052", "structure_Å": "Ru1 0.00 0.00 2.06; C2 -4.14 -0.99 2.17; H3 -4.98 -0.28 2.33; H4 -4.49 -2.01 2.41; C5 -2.95 -0.64 2.93; C6 -2.29 -1.77 3.67; H7 -2.27 -2.68 3.05; H8 -2.86 -2.02 4.59; H9 -1.25 -1.56 3.98; C10 -2.53 0.69 3.05; C11 -3.14 1.75 2.21; H12 -2.89 2.76 2.57; H13 -4.26 1.68 2.20; C14 -1.70 1.12 4.24; H15 -1.37 2.16 4.15; H16 -0.80 0.50 4.44; H17 -2.31 1.04 5.16; C18 0.51 1.95 2.05; O19 0.78 2.65 2.97; C20 1.84 -0.81 2.14; O21 2.50 -1.11 3.08; Ru(s) -1.06 -0.72 -0.02; Ru(s) 1.72 -0.71 0.13; Ru(s) 0.34 1.72 0.08; Ru(s) -3.74 -0.73 0.03; Ru(s) -2.45 1.68 0.08"}}, "notes": ["Whatever has over nine atoms other than H is in a wider cell than the rest. Each energy is taken against its own cell's clean slab."], "notes_on_the_results": {"doubts": ["Ru(CO)2* has a ligand that touches its Ru only by another atom than the usual C, which is 2.55 Å away."]}, "run_times": ["a search for a fragment's poses with the learned potential PET-MAD (121 atoms): 446 s on 16 vCPUs (AMD EPYC).", "a search for a step's saddles with the learned potential PET-MAD, 2 runs (121 atoms): 1,981 to 2,658 s each on 16 vCPUs (AMD EPYC).", "rev-vdW-DF2 search for a saddle and its ends in our DFT code, with the learned potential PET-MAD choosing the steps (121 atoms): 2,657 s on 16 vCPUs (AMD EPYC).", "rev-vdW-DF2 relaxation of a slab in our DFT code (100 atoms): 82 s on 16 vCPUs (AMD EPYC).", "rev-vdW-DF2 single point on a slab in our DFT code, with a search for lower electronic states, 3 runs (100 to 121 atoms): 47 to 1,381 s each on 16 vCPUs (AMD EPYC).", "r²SCAN+rVV10 single point on a slab in our DFT code, with a search for lower electronic states, 2 runs (100 to 121 atoms): 266 to 591 s each on 16 vCPUs (AMD EPYC).", "optB88-vdW single point on a slab in our DFT code, with a search for lower electronic states, 2 runs (100 to 121 atoms): 78 to 171 s each on 16 vCPUs (AMD EPYC).", "RPBE single point on a slab in our DFT code, with a search for lower electronic states, 2 runs (100 to 121 atoms): 54 to 153 s each on 16 vCPUs (AMD EPYC).", "searches for saddles and their ends with a learned potential, and not DFT (121 atoms): 30 s on one shared H100.", "rev-vdW-DF2 relaxation of a held top in our DFT code, with the learned potential PET-MAD choosing the steps (121 atoms): 217 s on 16 vCPUs (AMD EPYC).", "rev-vdW-DF2 force constants of an adsorbate by finite differences in our DFT code, 4 runs (121 atoms): 1,392 to 1,940 s each on 16 vCPUs (AMD EPYC)."]}